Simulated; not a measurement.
{"formula": "Hg3ZnS4", "space_group": "P-43m", "property": "point defect", "of": {"defect": "Zn on Hg's site"}, "method": {"name": "r²SCAN+rVV10 supercell at one k-point, searched from several starting structures in PBEsol, corrected for its size, and set against HSE06's band edges", "program": "VASP 6.6.1, with our DFT code for the band edges and the permittivity, and pydefect 0.10.1 for the correction", "known_error": "This sort of defect wasn't checked systematically, but donors' levels deeper than 0.1 eV were 0.4 eV from measured ones on average, and anion vacancies' 0.6 eV; formation energies were 0.5 eV off for Schottky and Frenkel pairs, nearly all in halides, and a like calculation of neutral oxygen vacancies was 0.8 eV off."}, "notes": ["Charges from +2 to −2 were calculated, in a supercell of 48 atoms whose images lie 10.0 Å apart. There, at one mean-value k-point, away from Γ, VASP relaxed 17 defect structures with PBEsol, and then, with r²SCAN+rVV10, the best at each charge that the defect held. A relaxation stops, often at its first step in the second functional, once it is predicted to gain under 4 meV more in the first or 8 meV in the second, and that gain is counted. One that runs out of steps may have up to 50 meV left. The size correction (after Kumagai and Oba) uses a static permittivity of 18.5, from our DFT code's perturbation theory with r²SCAN. That functional gives this crystal a direct gap of only 0.44 eV, so the permittivity is a rough one, from a coarse k-mesh that avoids the points of high symmetry.", "An electron that might trap itself beside it wasn't sought. Only the nearest neighbours are listed, so longer bonds may be left out."], "caution": "Some of these results are doubtful; see the notes after them.", "values": {"host_band_gap_eV": 1.04, "stable_charges": [0], "transition_levels": [], "formation_energy_with_fermi_level_at_valence_band_top_eV": {"+2": 0.53, "0": -0.02}, "formation_energy_with_fermi_level_in_mid_gap_eV": -0.02, "growth_for_these_energies": {"favours_the_defect": "most", "chemical_potentials_from_elements_at_0_K_eV": {"Zn": -1.46, "Hg": 0.0}, "in_equilibrium_with": ["the phases into which the crystal would decompose, in its place", "solid HgS from the Materials Project", "solid ZnS from the Materials Project"]}}, "structure": {"cell": {"a": 5.757}, "sites": [["Hg", "3c", 0, 0.5, 0.5], ["Zn", "1a", 0, 0, 0], ["S", "4e", 0.2343, 0.2343, 0.2343]], "relaxed_in": "r²SCAN+rVV10", "starting_structure": "a calculated one from the Alexandria database"}, "ground_state": {"method": "r²SCAN+rVV10", "program": "our DFT code", "energy_above_hull_meV_per_atom": 42, "magnetic_order": "none"}, "notes_on_the_results": {"notes": ["Aligned by the mean electrostatic potential, HSE06's valence-band top lies 0.35 eV below r²SCAN+rVV10's, and its conduction-band bottom 0.30 eV above r²SCAN+rVV10's, whose gap is 0.40 eV with the supercell's settings. These values leave out spin–orbit coupling, which narrows the ground state's gap by 0.04 eV. Unless it is said below, a deep level stays put while those edges move, so its depth changes by that edge's shift.", "The defect is neutral at every Fermi level, with no level in the gap. No positive state was found to be stable in the gap (though the crossing (+2/0) lies only 0.28 eV inside the valence band).", "At a charge of 0, it has 4 S at 2.36 Å, where Hg had 4 S at 2.55 Å.", "At a charge of +2 it or the atoms near it can rearrange, but the best such structure that was found misses being stable by 0.55 eV where it comes nearest: it has 4 S at 2.25 to 2.42 Å, where Hg had 4 S at 2.55 Å, and lies 0.5 Å off the site, and 2 S atoms have moved 1.0 Å off their sites, and two S have formed a bond of 2.14 Å.", "These energies put the crystal 42 meV per atom above its competing phases of other formulas, so it is taken as level with them, which narrows the chemical potentials' range or fixes them.", "When neutral it costs about nothing, so it mixes freely with the host.", "The remaining notes are on the crystal's structure and ground state.", "In r²SCAN+rVV10, a gap as narrow as this crystal's is often half the real one, or less."]}, "run_times": {"this_property": ["Our DFT code, r²SCAN single point, 2 runs (8 atoms): 4 s (54 k-points) and 6 s (256 k-points) on 4 vCPUs (AMD EPYC).", "Our DFT code, r²SCAN single point with band energies, 3 runs (8 atoms): from 5 s (128 k-points, bands at 2 k-points) to 12 s (128 k-points, bands at 48 k-points) on 4 vCPUs (AMD EPYC), summing to 25 s.", "Our DFT code, HSE06 single point with band energies (8 atoms, 5×5×5 k-mesh, bands at 2 k-points): 45 s on 16 vCPUs (AMD EPYC).", "Our DFT code, r²SCAN DFPT permittivity and Born charges with their ground state (8 atoms, 54 k-points): 1.7 min on 4 vCPUs (AMD EPYC).", "Our DFT code, r²SCAN DFPT Γ-point phonons with their ground state (8 atoms, 54 k-points): 9.4 min on 4 vCPUs (AMD EPYC).", "pydefect, finite-size charge corrections, 16 runs: 2 to 3 s each on 4 vCPUs, summing to 38 s.", "Its runs, timed or not, include those on the perfect crystal, and any on an element, but not those behind its hull of competing phases."]}}